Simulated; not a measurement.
{"formula": "YbWF6", "space_group": "P-1", "property": "a calculation that gave no result", "of": {"calculation": "relaxation and ground state"}, "method": {"name": "r²SCAN+U (U = 3 eV on W)", "program": "dft"}, "structure": {"cell": {"a": 4.881, "b": 4.927, "c": 5.551, "alpha": 65.24, "beta": 64.44, "gamma": 60.44}, "sites": [["Yb", "1a", 0, 0, 0], ["W", "1h", 0.5, 0.5, 0.5], ["F", "2i", 0.0864, 0.4429, 0.746], ["F", "2i", 0.2744, 0.9128, 0.2622], ["F", "2i", 0.4548, 0.7283, 0.7413]], "relaxed_in": null, "starting_structure": "a calculated one from the Open Quantum Materials Database"}, "notes_on_the_results": {"notes": ["It was stopped before it finished."]}, "run_times": {"relaxation_and_ground_state": ["The learned potential PET-MAD, first guess at the structure, which DFT may not use (8 atoms): 17 s on 4 vCPUs (AMD EPYC).", "r²SCAN+U single point, 6 runs (8 atoms): from 58 s (6×6×6 k-mesh, light settings) to 16 min (100 k-points, spin-polarised) on 4 vCPUs (Intel Xeon), summing to 27 min.", "r²SCAN+U single point, 30 runs (spin-polarised, light settings): from 34 s (8 atoms, 210 k-points) to 21 min (16 atoms, 105 k-points) on 16 vCPUs, summing to 2.6 h.", "r²SCAN+U single point, 2 runs (16 atoms, 432 k-points, spin-polarised): 27 to 31 min each on 32 vCPUs (Intel Xeon).", "r²SCAN+U search for the lowest filling of the orbitals, 2 runs (8 atoms, 3×3×3 k-mesh, spin-polarised, light settings): 3.2 to 8.0 min each on 4 vCPUs (Intel Xeon).", "r²SCAN+U relaxation, with its SCF unconverged, 22 runs (spin-polarised): from 26 s (8 atoms, 168 k-points) to 11 min (8 atoms, 864 k-points) on 16 vCPUs, summing to 94 min.", "r²SCAN+U relaxation, 10 runs (spin-polarised): from 98 s (8 atoms, 5×5×5 k-mesh, 2 steps) to 92 min (8 atoms, 7×7×7 k-mesh, 24 steps) on 16 vCPUs, summing to 5.7 h.", "r²SCAN+U relaxation, 6 runs (spin-polarised): from 82 min (8 atoms, 9×9×9 k-mesh, 31 steps) to 3.2 h (16 atoms, 150 k-points, 34 steps) on 32 vCPUs (Intel Xeon), summing to 13 h.", "r²SCAN+U relaxation, unconverged (8 atoms, 294 k-points, spin-polarised, 30 steps): 74 min on 16 vCPUs (Intel Xeon).", "r²SCAN+U relaxation, unconverged, 3 runs (spin-polarised): from 2.5 h (8 atoms, 864 k-points, 30 steps) to 3.8 h (16 atoms, 150 k-points, 40 steps) on 32 vCPUs (Intel Xeon), summing to 9.2 h.", "r²SCAN+U relaxation, stopped by an error (8 atoms, 7×7×7 k-mesh, spin-polarised, 40 steps): 3.1 h on 16 vCPUs (Intel Xeon).", "r²SCAN+U single point, with its SCF unconverged, 3 runs (16 atoms, spin-polarised): from 12 min (432 k-points) to 27 min (108 k-points, light settings) on 16 vCPUs (Intel Xeon), summing to 53 min.", "Together these used 994 vCPU-hours."]}}